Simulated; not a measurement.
{"formula": "WMoO6", "space_group": "R3m", "property": "piezoelectric response", "method": {"name": "r²SCAN, from the Berry phases and stresses of strained cells, the Born charges and the vibrations at Γ, at 0 K", "program": "dft", "known_error": "In our tests of r²SCAN on three crystals like wurtzite, d₃₃ was 2 to 20% from the measured one, and a soft crystal's coefficients, or those whose electrons' and atoms' parts largely cancel, can be much further off."}, "notes": ["The values leave out spin–orbit coupling.", "The remaining notes are on the crystal's structure and ground state.", "The gap in r²SCAN is typically 20 to 30% too narrow, by our tests."], "structure": {"cell": {"a": 5.403, "c": 13.37}, "sites": [["W", "3a", 0, 0, 0], ["Mo", "3a", 0, 0, 0.4995], ["O", "9b", 0.1656, 0.8344, 0.6045], ["O", "9b", 0.1663, 0.8337, 0.1048]], "relaxed_in": "r²SCAN", "starting_structure": "a calculated one from the Alexandria database"}, "values": {"largest_longitudinal_e_C_per_m2": null, "largest_longitudinal_d_pC_per_N": null, "largest_shear_d_pC_per_N": null, "size_of_hydrostatic_d_pC_per_N": null, "largest_longitudinal_g_mV_m_per_N": null, "largest_thickness_coupling_k2_percent": null, "largest_shear_thickness_coupling_k2_percent": null, "largest_clamped_film_e31f_C_per_m2": null, "largest_harvesting_figure_GPa": null, "e_C_per_m2": null, "d_pC_per_N": null}, "ground_state": {"method": "r²SCAN", "program": "dft", "energy_above_hull_meV_per_atom": 23, "magnetic_order": "none"}, "notes_on_the_results": {"notes": ["No reliable coefficients were found. A vibration at Γ is imaginary, at 50i cm⁻¹, so in r²SCAN the crystal would distort, unless zero-point motion or heat holds it. The response to a strain is given only at a minimum. That vibration's kinetic energy is 100% O. Moving the atoms along the vibration at 50i cm⁻¹ would lower the space group to R3.", "The remaining notes are on the crystal's structure and ground state.", "Another structure of this formula, one from our own calculations in space group Pmn2_1, lies 19 meV per atom below the crystal."]}, "run_times": {"this_property": ["r²SCAN DFPT Γ-point phonons, permittivity and Born charges with their ground state (8 atoms, 5×5×5 k-mesh, further k-points of its own for the field's response): 17 s on 16 vCPUs (AMD EPYC)."]}}